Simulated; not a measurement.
{"property": "capture of carriers at a defect's level", "host": "silicon", "formula": "Si", "space_group": "Fd-3m", "defect": "an interstitial Ge", "symbol": "Ge_i", "level": "(+2/+1)", "series": ["Capture at the levels of Ge_i in silicon", "Capture at the (+2/+1) level of Ge_i in silicon, alone and with a neighbouring defect", "Capture at the (+2/+1) level of interstitials in silicon", "Capture at the (+2/+1) level of interstitial Ge, in several hosts"], "method": "Every value is calculated by DFT, and not measured, in our plane-wave PAW DFT code. Each is under its method's name: the screened hybrid HSE06; DD-r²SCAN, which is r²SCAN with a share of 1/ε∞ = 0.089 of unscreened exact exchange; the middle-range hybrid HISS; or plain r²SCAN, whose gap is too narrow. The cell has 216 sites, on r²SCAN's lattice, with a shifted 2×2×2 k-mesh and smooth cutoffs centred on 300 eV (HSE06 and HISS) and 360 eV (DD-r²SCAN and r²SCAN). Each charge's start came from a search of many sites, shapes and spins in r²SCAN and HSE06. HSE06 relaxed those starts. To find two states that a downhill path joins, one charge's structure is then given the other charge and relaxed. Each method relaxed both states at those spins, and followed each along the line through the minima, with closed shells kept unpolarised. Lower electronic states were searched for at both minima's structures, and not at the other points. The points take a looser SCF tolerance than the default, which moved a test's energy by under 0.2 meV. Where the carrier leaves its orbital on the defect, the difference of the two curves is extended as a straight line. Levels have Kumagai and Oba's correction (Phys. Rev. B 89, 195205), and count from that method's own band edges. Cross-sections follow Alkauskas, Yan and Van de Walle (Phys. Rev. B 90, 075202), on each method's anharmonic curves. All take HSE06's electron–phonon coupling with the bands within 26 meV of the edge, uncorrected for the cell's charge, and a point charge's Sommerfeld factor at HSE06's harmonic mean mass. That analysis is by our own code. There is no spin–orbit coupling, dispersion term, vibrational entropy or narrowing of the gap by vibrations.", "lab_check": {"result": "This kind missed most of the marks that were set before it was compared with measurements. Only its levels passed. The figures are HSE06's, mostly for Si, Ge and GaN, and no gate oxide or silicon nitride was checked.", "levels": "Passed in HSE06 and DD-r²SCAN, and missed in the other two. 55 of 57 were found, and missed by 0.13 eV on average (10% of the gap), and by up to 0.67. DD-r²SCAN's missed by 0.13, HISS's by 0.18 and r²SCAN's by 0.28. Differences within a host missed by 0.14 eV, which is 90% of their mean size, though those over 0.2 eV had the right sign in 93% of pairs. The only three in oxides (Ga₂O₃ and ZnO) were all about 0.4 eV too shallow (34 to 71% of their depth). HSE06's gaps of GaN and AlN are 8% too narrow, and the other hybrids' 5 to 16% too wide. Oxides' gaps may be further off.", "relaxation_energies": "Missed. 20 were too large by 0.17 eV on average (53% of the measured mean), as an offset and not a factor, and the other hybrids' were larger still. In GaN about 0.07 eV of that comes from how the measured ones are defined. Changes within a host were good to 28%, and those over 0.1 eV had the right sign in 96% of pairs. Ten phonon energies were 37% too low, largely as they leave out the ions beyond the cell.", "light": "Missed. All 16 energies were too low, by 0.45 eV on average (17%; DD-r²SCAN's missed by 12% and HISS's by 11%) and by up to 1.3 in ZnO, though changes over 0.2 eV within a host all had the right sign. Ten widths in GaN were within 11% on average, but their order was unreliable.", "cross_sections": "Missed badly. 30 of 44 got a value. The 16 that release under three times their relaxation energy were off by a median factor of 10, and by up to 10⁵. The other 14 were off by a median factor of about 6,000, and by up to 10¹⁰ or more, nearly all too low, as were all 7 at attractive centres.", "barriers": "Missed. The cross-sections' own had a value for only 11, which missed by 0.02 eV on average, or as much as their size. Of the 16 classical barriers on the curves, 8 were under 0.1 eV, and the rest were 0.12 to 2.3 eV. So a high barrier or a small cross-section here doesn't show that the real capture is slow."}, "known_error": "A random sample, of 69 levels of 25 defects, was repeated in HSE06 in a cell about twice as large, at one k-point. In gaps over 2 eV the levels moved by 0.3% of the gap on average, the relaxation energies by 1.5% of their mean and the barriers by 5% of theirs. In narrower gaps those were 1.3%, 7% and 27%, the last mostly in a few cases. Cross-sections typically moved under twofold, but at worst by over 10⁵ (in Ge). By the later, fuller set of those repeats, about one in nine distances between the minima, and one in seven Huang–Rhys factors, moved by 10% or more. Searching 26 crossings in all coordinates changed their barriers by about 20% of their mean, and lowered 5 by over 0.1 eV. In a small cell, VASP's HSE06 repeated 172 sums of the two relaxation energies to 0.3% of their mean in the wider gaps, and to 0.5% in the narrower. In one more it ended in another electronic state, and was 55% higher. A barrier that rests on an extended curve is rough. Searching 47 defects again, with three times the random moves, found a state that was over 0.1 eV lower at 5 of their 154 stable charges (3%), all in oxides.", "definitions": "Q is the mass-weighted distance along the straight line from the higher charge's minimum (x = 0) to the lower's (x = 1). A charge's relaxation energy is its energy at the other's structure above its own minimum. Its phonon energy is from the cell's curvature along Q about that minimum, and its Huang–Rhys factor counts the phonons in its relaxation. A barrier on the curves is the least classical energy at which the two states meet, with the carrier at its band's edge. Tunnelling or a crossing off the line can make a real activation energy far lower, and a repulsive centre's field adds to it. Marcus's is (released − λ)²/4λ, for the mean relaxation energy λ, where the two are within twofold. A capture is inverted if it releases more than the final charge's relaxation energy. Light's energies are vertical ones, between the level and that band's edge. They're given where they lie in the gap and both charges keep the carrier on the defect, and don't show that it glows. A width is at half height, for a Gaussian. It takes one vibration along the line for all those in the cell, and so is narrower than they would give wherever soft and stiff ones both take part. A cross-section is for direct capture by many phonons alone, into one final structure, and is the coefficient over √(3kT/m), with the density-of-states mass. It leaves out capture through excited or hydrogen-like states, other vibrations, Auger capture and light, so a real one can be far larger. The carrier is taken to be in its band, though many oxides trap holes by themselves. A host's atom between the sites, with an empty site beside it, has sometimes just swung aside by about 1 Å, with its bonds whole. A small v is a vacancy.", "notes_with_values_in_HSE06_unless_they_name_another_method": ["Some of these results are doubtful; see the notes after them."], "band_gap_eV": {"HSE06": 1.14, "DD-r²SCAN": 1.15, "HISS": 1.42, "r²SCAN": 0.77}, "level_above_valence_band_eV": {"HSE06": 0.81, "DD-r²SCAN": 0.75, "HISS": 1.0, "r²SCAN": 0.53}, "distance_between_the_minima_u½Å": {"HSE06": 3.2, "DD-r²SCAN": 3.52, "HISS": 3.8, "r²SCAN": 2.86}, "longest_move_of_an_atom_Å": {"HSE06": 0.35, "DD-r²SCAN": 0.38, "HISS": 0.41, "r²SCAN": 0.31}, "states": [{"charge": 2, "net_spin_μB": 0, "structure_in_HSE06": "One Ge lies between the sites, with 10 Si at 2.51 to 2.79 Å.", "relaxation_energy_eV": {"HSE06": 0.23, "DD-r²SCAN": 0.27, "HISS": 0.32, "r²SCAN": 0.18}, "phonon_energy_meV": {"HSE06": 14, "DD-r²SCAN": 14, "HISS": 14, "r²SCAN": 14}, "Huang_Rhys_factor": {"HSE06": 17.0, "DD-r²SCAN": 20.0, "HISS": 23.0, "r²SCAN": 13.0}}, {"charge": 1, "net_spin_μB": 1, "structure_in_HSE06": "One Ge lies between the sites, with 10 Si at 2.47 to 2.99 Å.", "relaxation_is_a_rough_one_from_an_extended_curve_in": "HSE06, DD-r²SCAN and r²SCAN", "relaxation_energy_eV": {"HSE06": 0.12, "DD-r²SCAN": 0.14, "HISS": 0.16, "r²SCAN": 0.09}, "phonon_energy_meV": {"HSE06": 11, "DD-r²SCAN": 11, "HISS": 12, "r²SCAN": 10}, "Huang_Rhys_factor": {"HSE06": 11.0, "DD-r²SCAN": 12.0, "HISS": 13.0, "r²SCAN": 9.9}}], "electron_capture": {"reaction": "Ge_i(+2) + e⁻ → Ge_i(+1)", "centre": "attractive", "energy_released_eV": {"HSE06": 0.33, "DD-r²SCAN": 0.4, "HISS": 0.42, "r²SCAN": 0.24}, "barrier_rests_on_an_extended_curve_in": "HSE06, DD-r²SCAN, HISS and r²SCAN", "barrier_on_the_curves_eV": {"HSE06": 0.15, "DD-r²SCAN": "0.1 to 0.2, by where the extension begins", "HISS": 0.14, "r²SCAN": 0.07}, "Marcus's_barrier_eV": {"HSE06": 0.03, "DD-r²SCAN": 0.04, "HISS": 0.03, "r²SCAN": 0.02}, "emitted_light_eV": {"HISS": 0.26}, "absorbed_light_that_frees_the_carrier_eV": {"HSE06": 0.56, "DD-r²SCAN": 0.67, "HISS": 0.74, "r²SCAN": 0.42}, "doubts_on_the_cross_section": "A value over 1.3e-13 cm² passes what s-wave scattering allows at 300 K, so it only shows that the capture is very fast.", "direct_multiphonon_cross_section_at_300_K_cm²": {"HSE06": 4.7e-14, "HISS": 6e-14, "r²SCAN": 4.7e-13}, "its_range_among_the_hybrids_in_decades": 0.1, "in_HSE06": {"coupling_eV_per_u½Å": 0.04, "coupling_taken_at": "Ge_i(+1)", "Sommerfeld_factor_at_300_K": 15.0, "coefficient_at_300_K_cm³_per_s": 9.9e-07, "cross_section_cm²": {"150 K": 6.1e-15, "450 K": 1.2e-13}, "its_activation_energy_near_300_K_eV": 0.07}}, "hole_capture": {"reaction": "Ge_i(+1) + h⁺ → Ge_i(+2)", "centre": "repulsive", "energy_released_eV": {"HSE06": 0.81, "DD-r²SCAN": 0.75, "HISS": 1.0, "r²SCAN": 0.53}, "barrier_on_the_curves_eV": {"HSE06": 0.26, "DD-r²SCAN": 0.16, "HISS": 0.32, "r²SCAN": 0.08}, "Marcus's_barrier_eV": {"HSE06": 0.58, "DD-r²SCAN": 0.37, "HISS": 0.6, "r²SCAN": 0.28}, "emitted_light_eV": {"HSE06": 0.58, "DD-r²SCAN": 0.48, "HISS": 0.68, "r²SCAN": 0.35}, "its_width_at_0_K_eV": {"HSE06": 0.15, "DD-r²SCAN": 0.16, "HISS": 0.17, "r²SCAN": 0.14}, "absorbed_light_that_frees_the_carrier_eV": {"HISS": 1.16}, "doubts_on_the_cross_section": "In HSE06 the capture releases over three times its relaxation energy, where one vibration gives far too little, and other routes usually take over.", "direct_multiphonon_cross_section_at_300_K_cm²": {"HSE06": 8.5e-21, "DD-r²SCAN": 1.7e-19, "HISS": 1.2e-21, "r²SCAN": 1.7e-18}, "its_range_among_the_hybrids_in_decades": 2.2, "in_HSE06": {"coupling_eV_per_u½Å": 0.0055, "coupling_taken_at": "Ge_i(+1)", "Sommerfeld_factor_at_300_K": 0.042, "coefficient_at_300_K_cm³_per_s": 1.3e-13, "cross_section_cm²": {"150 K": 8.5e-24, "450 K": 1.7e-19}, "its_activation_energy_near_300_K_eV": 0.22}}, "agreement_between_methods": {"the_level_lies": {"in the gap's upper half": "HSE06, DD-r²SCAN, HISS and r²SCAN"}, "the_lower_barrier_on_the_curves_is": {"the electron's": "HSE06 and HISS", "neither, within 0.05 eV or both too high": "r²SCAN"}, "the_electron's_capture_is": {"inverted": "HSE06, DD-r²SCAN, HISS and r²SCAN"}, "the_hole's_capture_is": {"inverted": "HSE06, DD-r²SCAN, HISS and r²SCAN"}, "range_of_λ_among_the_hybrids_as_percent_of_its_mean": 32}, "atoms_in_HSE06": {"orbital_that_takes_the_carrier": "By Löwdin's projections at x = 0.5 and one k-point, which can make like atoms differ, it has 20% on Ge1 (mostly p), and 17% on the half of the atoms that is furthest from the defect.", "bonds_and_near_distances_that_change_most_Å_from_+2_to_+1": ["Si1–Ge1 2.505 → 2.727", "Si5–Ge1 2.792 → 2.598", "Si9–Ge1 2.793 → 2.600", "Si8–Ge1 2.793 → 2.600", "Si7–Si1 2.449 → 2.402", "Si10–Si1 2.449 → 2.402"], "columns": "atom | place at x = 0, in Å from the defect's middle | move to x = 1, in Å | moments at x = 0 and 1, in μB", "nearest_atoms": ["Ge1 | 0.00 0.00 0.00 | 0.20 -0.20 -0.20 | 0.00 0.18", "Si1 | -1.45 1.45 1.45 | 0.07 -0.07 -0.07 | 0.00 0.03", "Si2 | 1.45 1.45 -1.45 | 0.01 0.07 -0.01 | 0.00 0.05", "Si3 | -1.45 -1.45 -1.45 | -0.07 -0.01 -0.01 | 0.00 0.05", "Si4 | 1.45 -1.45 1.45 | 0.01 -0.01 0.07 | 0.00 0.05", "Si5 | 0.00 0.00 -2.79 | 0.00 0.00 0.01 | 0.00 0.04", "Si6 | -2.79 0.00 0.00 | 0.02 0.00 0.00 | 0.00 0.02", "Si7 | 0.00 2.79 0.00 | 0.01 -0.02 0.00 | 0.00 0.02", "Si8 | 0.00 -2.79 0.00 | 0.00 0.01 0.00 | 0.00 0.04", "Si9 | 2.79 0.00 0.00 | -0.01 0.00 0.00 | 0.00 0.04", "Si10 | 0.00 0.00 2.79 | 0.01 -0.01 -0.02 | 0.00 0.02", "Si11 | -2.80 2.80 2.80 | 0.06 -0.06 -0.06 | 0.00 0.03"]}, "curves_in_HSE06": {"columns": "x | Q in u½Å | the cell's energy in eV above its own minimum, of Ge_i(+2) | of Ge_i(+1). Brackets mark a point that the curve leaves out, as one charge's electrons are changing their state there or before it, and a dash one that wasn't obtained.", "points": ["-2.56 | -8.21 | 2.657 | –", "-2.04 | -6.52 | 1.459 | –", "-1.47 | -4.72 | 0.663 | –", "-0.78 | -2.49 | 0.159 | (0.210)", "0.00 | 0.00 | 0.000 | (0.109)", "0.25 | 0.80 | 0.014 | 0.066", "0.50 | 1.60 | 0.057 | 0.032", "0.75 | 2.40 | 0.129 | 0.009", "1.00 | 3.20 | 0.231 | 0.000", "1.87 | 5.98 | 0.839 | 0.154", "2.65 | 8.50 | 1.724 | 0.635", "3.41 | 10.93 | (2.394) | 1.203", "4.28 | 13.71 | – | 1.859"]}, "host_crystal": {"primitive_cell_Å": ["0.0000 2.7221 -2.7221", "-2.7221 -2.7221 0.0000", "0.0000 2.7221 2.7221"], "supercell_matrix": [[-3, -6, -3], [-3, 0, 3], [-3, 0, -3]], "nearest_image_Å": 16.3, "means_over_directions_in_HSE06": {"optical_permittivity": 11.22, "static_permittivity": 11.2}, "masses_of_one_band_and_valley_in_HSE06": {"electron": {"density_of_states": 0.32, "harmonic_mean": 0.26}, "hole": {"density_of_states": 0.57, "harmonic_mean": 0.22}}}, "notes_on_the_results": {"notes_with_values_in_HSE06_unless_they_name_another_method": ["Ge_i(+1) is never the lowest charge (a negative U), by at least 0.20 eV: +2 and 0 are equal at 0.61 eV from the valence band's edge.", "In HISS the carrier changes its orbital on the defect between the minima. The curves keep to one orbital, so barriers beyond that change are less sure."]}, "run_times": ["HSE06 relaxation and search for lower electronic states in our DFT code, 3 runs (217 atoms): 25 to 45 s each on one H100.", "HSE06 in our DFT code: both charges' relaxations, the points of both curves, and the searches for lower electronic states (217 atoms): 299 s on one H100.", "HSE06 relaxation of the perfect supercell, and band edges in the primitive cell, in our DFT code (216 atoms): 23 s on one H200.", "HSE06 electron–phonon couplings with the band edges in our DFT code (217 atoms): 230 s on one H100.", "DD-r²SCAN in our DFT code: both charges' relaxations, the points of both curves, and the searches for lower electronic states (217 atoms): 404 s on one H100.", "DD-r²SCAN relaxation of the perfect supercell, and band edges in the primitive cell, in our DFT code (216 atoms): 19 s on one H200.", "HISS in our DFT code: both charges' relaxations, the points of both curves, and the searches for lower electronic states (217 atoms): 373 s on one H100.", "HISS relaxation of the perfect supercell, and band edges in the primitive cell, in our DFT code (216 atoms): 29 s on one H100.", "r²SCAN in our DFT code: both charges' relaxations, the points of both curves, and the searches for lower electronic states (217 atoms): 2,129 s on 32 vCPUs (AMD EPYC).", "r²SCAN relaxation of the perfect supercell, and band edges in the primitive cell, in our DFT code (216 atoms): 34 s on 32 vCPUs (AMD EPYC)."]}